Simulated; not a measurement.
{"formula": "ScPtSb", "space_group": "F-43m", "property": "dielectric response", "method": {"name": "r²SCAN perturbation theory, at 0 K", "program": "dft"}, "notes": ["In our tests on crystals that have gaps under 1.5 eV and no Pb or Bi, the electronic permittivity was up to 40% off.", "The indices and the reflectance, at normal incidence, hold well below the gap and above the vibrations, and the polarisability is by Clausius and Mossotti's relation.", "The listed frequencies are harmonic, at Γ and transverse, with each degenerate set given once. Stability away from Γ wasn't calculated.", "The static permittivity is for a cell that keeps its shape, so it leaves out any part from a piezoelectric strain.", "The values leave out spin–orbit coupling.", "The remaining notes are on the crystal's structure and ground state.", "With spin–orbit coupling a gap in r²SCAN is usually too narrow, so it needn't be nearer the real one than the gap without."], "caution": "Some of these results are doubtful; see the notes after them.", "structure": {"cell": {"a": 6.352}, "sites": [["Sc", "4a", 0, 0, 0], ["Pt", "4c", 0.25, 0.25, 0.25], ["Sb", "4b", 0.5, 0.5, 0.5]], "relaxed_in": "r²SCAN", "starting_structure": "a calculated one from the Materials Project"}, "values": {"static_permittivity": 18.7, "electronic_permittivity": 16.0, "ionic_permittivity": 2.69, "refractive_index": 4.0, "principal_refractive_indices": [3.998, 3.998, 3.998], "birefringence": 0.0, "reflectance_below_the_gap": 0.36, "electronic_polarisability_Å3_per_formula_unit": 12.7, "static_permittivity_tensor": [[18.7, 0, 0], [0, 18.7, 0], [0, 0, 18.7]], "electronic_permittivity_tensor": [[16.0, 0, 0], [0, 16.0, 0], [0, 0, 16.0]], "born_charges_e": [{"site": "Sc", "mean": 1.85}, {"site": "Pt", "mean": -2.8}, {"site": "Sb", "mean": 0.94}], "infrared_active_frequencies_cm-1": [154, 228], "permittivity_that_each_adds": [1.57, 1.12], "other_optical_frequencies_cm-1": [], "highest_polar_longitudinal_frequency_cm-1": 236}, "ground_state": {"method": "r²SCAN", "program": "dft", "energy_above_hull_meV_per_atom": 0, "magnetic_order": "none"}, "notes_on_the_results": {"notes": ["The k-mesh may be coarse for the vibrations. It wasn't refined further, since a small error in their forces would change the static permittivity by under 4%.", "The least direct gap is only 1.07 eV in r²SCAN, whose gaps are usually too narrow, so the electronic permittivity and the figures that follow from it may be too large. In our tests r²SCAN's ε∞ was 7% above measurement in GaAs, but 29% in Cu₂O, whose band edge has d states.", "Of the 2.69 that the ions add to the mean permittivity, 1.57 comes from the vibration at 154 cm⁻¹ (kinetic energy 58% Sb and 42% Pt) and 1.12 from that at 228 cm⁻¹ (87% Sc). The polar vibrations' mean frequency, weighted by what each adds and taken over inverse squares, is 175 cm⁻¹.", "The lowest optical vibration's kinetic energy is 58% Sb and 42% Pt, and the highest one's 87% Sc.", "The remaining notes are on the crystal's structure and ground state.", "Without spin–orbit coupling, a narrow gap in r²SCAN of a compound of Sb, Te, Hg or Tl can be too wide as well as too narrow."], "on_the_method": {"known_error": "In our tests against measurements, in r²SCAN, electronic permittivities over 5, in transition metals' compounds, were typically 16% too high (12 crystals), and static ones under 20 in those compounds were 13% off (10, mostly measured at room temperature)."}}, "run_times": {"this_property": ["r²SCAN DFPT Γ-point phonons, permittivity and Born charges with their ground state (3 atoms, 7×7×7 k-mesh, 7×7×7 k-mesh for the density and further k-points of its own for the field's response): 21 s on 4 vCPUs (Intel Xeon)."]}}